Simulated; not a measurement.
{"property": "XPS core-level shifts at a defect", "host": "silicon", "formula": "Si", "space_group": "Fd-3m", "defect": "Se on a site of Si next to an interstitial Ni", "symbol": "Se_Si–Ni_i(0)", "charge": 0, "series": ["Core-level shifts of Se in silicon", "Core-level shifts of Ni in silicon", "Core-level shifts of the host's atoms around a guest on a site of Si next to an interstitial Ni in silicon"], "method": "Every value is calculated by DFT, and not measured, in the plane-wave PAW program VASP 6.6.1. The cell has 216 sites, on a lattice from r²SCAN in our DFT code, with one mean-value k-point, a cutoff of 320 eV, a finer grid for the density than usual and the PAW files Ni, Se_GW and Si_GW. The start is the lowest state of this charge in an earlier search of many sites, shapes and spins, in r²SCAN and HSE06. Its relaxation is in the meta-GGA r²SCAN, as a closed shell. That state's bonds, charges and core levels are used to choose at most three atoms, within 5.5 Å of the defect. On that structure, r²SCAN, the screened hybrid HSE06 and the GGA PBEsol give each one's binding energy as the difference of two total energies (ΔSCF), without and with a whole core hole. Its electron leaves the cell, the valence electrons relax, and the atoms and the other core electrons are held. The hole has no spin, and there is no spin–orbit coupling. Such an energy holds a constant of the PAW file, so only its shift is given, from a reference in the same supercell. Our own code aligns each cell with the perfect one by its far atoms' core levels, and takes out the potential of a charged defect's images, as Kumagai and Oba's point charges (Phys. Rev. B 89, 195205) in the crystal's calculated static permittivity. The warm-ups start from neutral atoms' density, which in a charged cell draws a harmless warning from VASP's mixer (BRMIX).", "definitions": "A positive shift is to a higher binding energy. It's that between two peaks of one sample, with one Fermi level, in the limit of few defects. A defect that moves the Fermi level also moves all the peaks together, which isn't counted. A charged defect's own potential is counted, with no screening by free carriers or by a nearby defect of the other sign. The initial-state part is from the Kohn–Sham core level in the ground state, and the screening part is the rest, which is negative where the electrons screen the hole better than at the reference. The final state is the one that an SCF with a closed shell reached, and there are no satellites, widths or intensities. Few atoms lie beside a dilute defect, so a shift doesn't show that its peak could be seen. A small v is a vacancy.", "lab_check": "This method missed its lab check, whose mark was a mean miss of 25%. On 36 shifts of a host's atom with one or two known bonds changed, r²SCAN's mean miss was 0.63 eV, or 56% of the measured shifts' mean size (59% in HSE06 and 52% in PBEsol). Of the 34 that were measured at 0.3 eV or more, it gave 33 the right sign and 1 almost no shift, but it gave the smaller shift of Si–H in silicon the wrong sign. All are lines of O, C, Si, Ge or As, so no metal's line was checked, and none was measured at a lone defect in a bulk crystal. They are of the same bond at a surface, at an interface or in a film, where its strain, screening and charge differ. Our shift was too large in 13 of the 14 where our defect was charged (mostly O–H), and too small in 15 of the 22 where it was neutral. On 6 shifts between two forms of a guest, mostly in heavily doped or implanted samples, r²SCAN's mean miss was 2.55 eV (89%), with every sign right. Most of that miss is from two shifts in SiO₂ between forms of opposite charge, which it made about 2.5 times too large.", "known_error": "In our tests in r²SCAN, a cell about twice as large moved 35 shifts at 16 charged defects by a mean 0.02 eV (1.5% of their mean size) and at most 0.08, and 12 shifts at 6 neutral ones by a mean 0.04 eV (6%) and at most 0.15, at a deep defect in silicon. A cutoff of 600 eV with harder PAW files for the light elements moved 20 shifts by a mean 0.01 eV (0.7%). Like atoms' core levels in the perfect cells differ by up to 0.04 eV, and mostly by under 0.01, so a shift of under 0.1 eV means little. Searching 61 defects again, with three times the random moves, found a lower state at 7 of their 183 stable charges (4%).", "notes": ["With one k-point, atoms that should be alike beside a deep defect in silicon can differ in their places and shifts, and the most shifted of them is the one given. ", "In our tests on a few gas molecules, the frozen core of this PAW file for Si made Si 2p shifts about 10% larger than all-electron ΔSCF's in PySCF with bonds to F or Cl, and about 20% with bonds to O."], "lines": [{"line": "Se 3d", "atom": "Se1", "which": "the defect's own Se", "neighbours_in_r²SCAN": "4 Si at 2.48 to 2.65 Å", "against": "the line of Se_Si(0) in the same crystal", "note": "With the hole the far atoms feel only part of the charge that they do of a hole in the perfect crystal (68% in r²SCAN and 72% in PBEsol). So some charge may have fallen towards that hole, or another final state may lie close by, and this shift is less sure. With the hole in the reference the far atoms feel only part of the charge that they do of a hole in the perfect crystal (65% in r²SCAN, 73% in HSE06 and 61% in PBEsol). So some charge may have fallen towards that hole, or another final state may lie close by, and this shift is less sure.", "shift_eV": {"r²SCAN": -0.07, "HSE06": -0.07, "PBEsol": -0.07}, "agreement_between_methods": "The three methods agree that it's within 0.1 eV of zero. They span 0.00 eV.", "parts_in_r²SCAN_eV": {"initial_state": -0.09, "screening": 0.02}, "alignment_and_images_included_in_r²SCAN_eV": 0.03, "reference_sites_in_r²SCAN": [{"neighbours": "4 Si at 2.51 to 2.56 Å"}]}, {"line": "Ni 2p", "atom": "Ni2", "which": "the defect's own Ni", "neighbours_in_r²SCAN": "6 Si at 2.26 to 2.43 Å", "against": "the line of Ni_i(0) in the same crystal", "shift_eV": {"r²SCAN": 0.0, "HSE06": -0.06, "PBEsol": 0.0}, "agreement_between_methods": "The three methods agree that it's within 0.1 eV of zero. They span 0.06 eV.", "parts_in_r²SCAN_eV": {"initial_state": 0.14, "screening": -0.14}, "alignment_and_images_included_in_r²SCAN_eV": 0.02, "reference_sites_in_r²SCAN": [{"neighbours": "6 Si at 2.29 to 2.35 Å"}]}, {"line": "Si 2p", "atom": "Si9", "which": "the Si whose bonds the defect changes most, or one of several such, which is on or near a site of its own, 2.5 Å from the nearest part of the defect", "neighbours_in_r²SCAN": "3 Si at 2.33 to 2.35 Å and 1 Se at 2.48 Å", "against": "the line of Si in the perfect crystal", "shift_eV": {"r²SCAN": 0.28, "HSE06": 0.26, "PBEsol": 0.3}, "agreement_between_methods": "The three methods agree on the sign. They span 0.04 eV, or 14% of their mean size.", "parts_in_r²SCAN_eV": {"initial_state": 0.62, "screening": -0.34}, "alignment_and_images_included_in_r²SCAN_eV": 0.05, "reference_sites_in_r²SCAN": [{"neighbours": "4 Si at 2.36 Å"}]}], "structure_in_r²SCAN": {"shape": "One Se lies on a 4-fold site of Si, with 4 Si at 2.48 to 2.65 Å. One Ni lies between the sites, with 6 Si at 2.26 to 2.43 Å. Those two atoms are 3.23 Å apart.", "largest_force_eV_per_Å": 0.03, "triplet_above_the_closed_shell_at_this_structure_and_k_point_eV": 0.35, "nearest_and_most_shifted_atoms": {"columns": "atom, x, y and z (Å from the defect's middle), and initial-state shift (eV; Ni 2p, Se 3d and Si 2p) from its own site in the perfect crystal, or for one of the defect's own atoms from its reference", "rows": ["Se1 -0.179 0.200 1.593 -0.09", "Ni2 0.180 -0.200 -1.593 +0.14", "Si3 1.302 -1.329 0.016 +0.42", "Si4 -1.632 -1.195 -2.600 +0.07", "Si5 1.184 1.622 -2.595 +0.09", "Si6 -0.190 0.187 -3.945 +0.08", "Si7 -0.206 -2.570 -1.265 +0.07", "Si8 2.558 0.199 -1.256 +0.10", "Si9 -1.638 -1.234 2.993 +0.62", "Si10 1.249 1.656 3.033 +0.50", "Si11 -1.639 1.621 -0.006 +0.54", "Si12 -2.969 0.178 -1.249 +0.07", "Si13 -0.181 2.964 -1.240 +0.09", "Si14 -0.173 -2.540 4.258 +0.11", "Si15 2.550 0.181 4.272 +0.08", "Si16 2.517 2.922 1.511 +0.12", "Si17 -2.916 -2.512 1.496 +0.13", "Si18 2.547 -2.548 1.542 +0.16"]}, "references": {"Ni_i(0)": "One Ni lies between the sites, with 6 Si at 2.29 to 2.35 Å.", "Se_Si(0)": "One Se lies on a 4-fold site of Si, with 4 Si at 2.51 to 2.56 Å."}, "primitive_cell_Å": ["0.0000 2.7221 -2.7221", "-2.7221 -2.7221 0.0000", "0.0000 2.7221 2.7221"], "supercell_matrix": [[-3, -6, -3], [-3, 0, 3], [-3, 0, -3]], "nearest_image_Å": 16.3}, "run_times": ["r²SCAN relaxation in VASP, with core levels and a triplet's single point, 3 runs (216 to 217 atoms): 811 to 2,495 s each on 16 vCPUs (AMD EPYC, Intel Xeon).", "r²SCAN relaxation of the perfect cell in VASP, with core levels (216 atoms): 389 s on 16 vCPUs (AMD EPYC).", "r²SCAN single point in VASP, and its Bader charges in critic2 (216 atoms): 1,097 s on 16 vCPUs (AMD EPYC).", "r²SCAN single points without a core hole and with each, in VASP, from a semilocal warm-up, 4 runs (216 to 217 atoms): 558 to 4,346 s each on 16 vCPUs (AMD EPYC, Intel Xeon).", "HSE06 single point without a core hole, in VASP, from a semilocal warm-up, 4 runs (216 to 217 atoms): 1,263 to 2,989 s each on 16 vCPUs (AMD EPYC).", "HSE06 single point with a core hole, in VASP, from a semilocal warm-up, 6 runs (216 to 217 atoms): 1,091 to 1,739 s each on 16 vCPUs (AMD EPYC).", "PBEsol single points without a core hole and with each, in VASP, from a semilocal warm-up, 4 runs (216 to 217 atoms): 463 to 1,114 s each on 16 vCPUs (AMD EPYC).", "PBEsol single point without a core hole, in VASP, from a semilocal warm-up (216 atoms): 176 s on 16 vCPUs (AMD EPYC)."]}